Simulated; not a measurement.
{"formula": "TiSnTe4", "space_group": "P2/m", "property": "band gap", "method": {"name": "HSE06, without phonons or spin–orbit coupling, but for the values that name the coupling", "program": "dft", "known_error": "In our tests HSE06 closed several narrow gaps, of up to 0.3 eV, and an optical one of 0.75 eV. A zero can also be false where the real crystal has a lower symmetry."}, "notes": ["The calculation keeps the crystal's symmetry, so it could miss a gap that needs orbitals or charges to order, or atoms to pair."], "structure": {"cell": {"a": 7.007, "b": 3.872, "c": 7.238, "beta": 110.96}, "sites": [["Ti", "1a", 0, 0, 0], ["Sn", "1f", 0, 0.5, 0.5], ["Te", "2m", 0.2601, 0, 0.7875], ["Te", "2n", 0.2529, 0.5, 0.2439]], "relaxed_in": "r²SCAN+rVV10", "starting_structure": "a calculated one from the Alexandria database"}, "values": {"band_gap_eV": 0.0, "band_gap_with_spin_orbit_eV": 0.0}, "ground_state": {"method": "r²SCAN+rVV10", "program": "dft", "energy_above_hull_meV_per_atom": 57, "band_gap_eV": 0.0, "band_gap_with_spin_orbit_eV": 0.0, "magnetic_order": "none"}, "notes_on_the_results": {"notes": ["When HSE06 is made self-consistent with spin–orbit coupling, there is still no gap."]}, "run_times": {"this_property": ["HSE06 single point with band energies (6 atoms, 80 k-points, bands at 9 k-points): 19 s on 16 vCPUs (AMD EPYC).", "HSE06 single point (6 atoms, 80 k-points): 15 s on 16 vCPUs (AMD EPYC).", "r²SCAN+SOC single point with band energies (6 atoms, 144 k-points, with a search for the band edges over many further k-points): 17 s on 16 vCPUs (AMD EPYC).", "HSE06+SOC single point with band energies (6 atoms, 80 k-points, bands at 4 k-points): 2.7 min on 16 vCPUs (AMD EPYC).", "r²SCAN single point, 2 runs (6 atoms): 6 s (54 k-points) and 19 s (490 k-points) on 4 vCPUs (AMD EPYC).", "r²SCAN single point with band energies (6 atoms, 250 k-points, bands at 339 k-points): 8 s on 16 vCPUs (AMD EPYC).", "Together these used 60 vCPU-minutes."]}}